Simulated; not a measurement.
{"formula": "Ce3Si2S8I", "space_group": "C2/c", "property": "electric field gradients and quadrupole couplings", "method": {"name": "r²SCAN", "program": "dft", "known_error": "In our tests on 74 crystals, none a known magnet or with a U, 83 quadrupole couplings lay typically 10% from the measured ones, but small ones can be far off, and in four salts with nearly degenerate d orbitals Fe's Mössbauer splittings were mostly 1.6 to 3 times too large."}, "notes": ["The gradients are for atoms at rest. Vzz is the tensor's principal value of largest size. A coupling is the size of eQVzz/h, for the isotope's tabulated quadrupole moment Q (Stone, IAEA, INDC(NDS)-0833, 2021). A site's number counts its element's sites in the structure's order.", "Spin–orbit coupling is left out, which can move the gradients at and beside Ce and I. In our tests it moved some heavy elements' by next to nothing, and Bi's in Bi₂Se₃ by over half.", "The remaining notes are on the crystal's structure and ground state.", "r²SCAN leaves the 4f electron of trivalent Ce at the Fermi level, which can make an insulator a metal. A partly filled 4f shell has several states in r²SCAN, and a calculation can end in one that is up to 0.1 eV per atom above the lowest.", "r²SCAN can choose the wrong magnetic order, or give one to a crystal that really has none."], "caution": "Some of these results are doubtful; see the notes after them.", "structure": {"cell": {"a": 16.064, "b": 7.899, "c": 10.93, "beta": 97.71}, "sites": [["Ce", "4e", 0, 0.0963, 0.25], ["Ce", "8f", 0.1985, 0.3765, 0.6817], ["Si", "8f", 0.16, 0.0363, 0.0302], ["S", "8f", 0.0691, 0.1528, 0.5448], ["S", "8f", 0.1451, 0.2437, 0.1463], ["S", "8f", 0.1501, 0.098, 0.8407], ["S", "8f", 0.2187, 0.4313, 0.4146], ["I", "4e", 0, 0.5137, 0.25]], "relaxed_in": "r²SCAN", "starting_structure": "a measured one from the Crystallography Open Database"}, "values": {"sites": {"Ce1": {"Vzz_1e21_V_per_m2": null}, "Ce2": {"Vzz_1e21_V_per_m2": null}, "Si": {"Vzz_1e21_V_per_m2": -0.94, "asymmetry": 0.44}, "S1": {"Vzz_1e21_V_per_m2": 8.74, "asymmetry": 0.23, "isotope": "33S", "quadrupole_coupling_size_MHz": 14.7, "highest_NQR_line_MHz": 7.39}, "S2": {"Vzz_1e21_V_per_m2": 9.25, "asymmetry": 0.18, "isotope": "33S", "quadrupole_coupling_size_MHz": 15.5, "highest_NQR_line_MHz": 7.8}, "S3": {"Vzz_1e21_V_per_m2": 8.64, "asymmetry": 0.15, "isotope": "33S", "quadrupole_coupling_size_MHz": 14.5, "highest_NQR_line_MHz": 7.28}, "S4": {"Vzz_1e21_V_per_m2": 7.54, "asymmetry": 0.37, "isotope": "33S", "quadrupole_coupling_size_MHz": 12.7, "highest_NQR_line_MHz": 6.47}, "I": {"Vzz_1e21_V_per_m2": -20.0, "asymmetry": 0.37, "Vzz_axis": "at 90° to its shortest bond (to Ce)", "isotope": "127I", "quadrupole_coupling_size_MHz": 333, "highest_NQR_line_MHz": 97.5}}}, "ground_state": {"method": "r²SCAN", "program": "dft", "energy_above_hull_meV_per_atom": 0, "magnetic_order": "ferrimagnetic"}, "notes_on_the_results": {"notes": ["In 10²¹ V/m², Vzz comes out as −11.3 (asymmetry 0.40) at Ce1 and −6.81 (asymmetry 0.86) at Ce2. That isn't given as a value, since the f shell may be partly filled, and this calculation can't be relied on for which of its orbitals are filled.", "The gradients are those of the magnetic state, whose order, uneven filling of the orbitals or slight distortion can give a site a gradient or an asymmetry that the structure's symmetry forbids. Where it makes a site's atoms differ, the largest is given. Vzz runs from −11.3 to −9.8 at Ce1 and from −6.81 to −6.03 at Ce2. An NQR line leaves out the hyperfine field of that order, which would split it.", "Where the asymmetry is near 1, Vzz's sign and axis say little.", "The remaining notes are on the crystal's structure and ground state.", "Beside the open 4f shell of trivalent Ce, the gap in r²SCAN usually opens at the 4f levels, and one of this size was typically a third of HSE06's in our tests."]}, "run_times": {"this_property": ["r²SCAN single point with electric field gradients, 2 runs (28 atoms, 64 k-points, spin-polarised): 30 to 51 min each on 16 vCPUs (AMD EPYC).", "r²SCAN single point (28 atoms, 64 k-points, spin-polarised): 50 min on 16 vCPUs (AMD EPYC).", "Together these used 35 vCPU-hours."]}}